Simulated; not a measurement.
{"material": "amorphous La₃₂Zr₂₉Mg₂₁Hf₁₈ oxide", "nominal_atomic_percent": {"Hf": 6.84, "La": 12.17, "Mg": 7.98, "O": 61.98, "Zr": 11.03}, "how_its_cells_were_made": "The learned potential PET-MAD-S 1.6 cooled 6 melts of about 100 atoms (starting temperature 3900 to 4500 K) at 86 to 99 K/ps, with its pressure corrected to DFT's, to 45% of their starting temperature, and then to 300 K in a few ps. VASP, in r²SCAN+rVV10 without spin, then relaxed each glass's atoms and volume at 0 K. Springs kept the hot anions from pairing. So fast a quench leaves more disorder than a real glass has, and the composition may really crystallise or unmix.", "cell": "Number 6 of 6. One cell's values scatter about the glass's.", "atoms_in_the_cell": {"Hf": 7, "La": 12, "Mg": 8, "O": 62, "Zr": 11}, "structure": {"method": "A learned potential's quench, last relaxed in r²SCAN+rVV10 by our DFT code.", "cubic_cell_side_angstrom": 11.11, "positions_angstrom": {"Hf": [[9.53, 2.32, 4.64], [9.34, 7.16, 1.64], [9.55, 5.33, 9.96], [3.72, 0.31, 0.41], [5.47, 2.36, 9.59], [2.31, 7.8, 6.0], [9.47, 9.93, 3.68]], "La": [[3.72, 0.39, 7.27], [3.81, 5.91, 3.46], [6.17, 2.94, 5.8], [8.66, 0.17, 0.25], [3.53, 7.78, 0.17], [6.31, 1.55, 2.6], [0.64, 2.13, 1.28], [2.75, 2.69, 4.35], [3.53, 10.47, 3.63], [8.8, 2.39, 8.37], [0.23, 10.96, 6.27], [8.6, 8.33, 7.45]], "Mg": [[1.95, 2.68, 9.16], [7.05, 10.92, 5.67], [6.37, 10.73, 8.82], [0.32, 4.76, 3.81], [9.0, 3.89, 1.7], [0.74, 7.56, 3.54], [6.33, 5.23, 9.45], [0.94, 9.27, 1.19]], "O": [[8.22, 4.01, 5.06], [5.77, 7.87, 1.0], [10.16, 6.08, 5.37], [5.17, 4.1, 10.6], [5.19, 8.98, 9.82], [3.68, 8.31, 4.5], [10.49, 4.37, 0.37], [8.89, 9.9, 5.64], [3.79, 2.61, 8.38], [2.83, 9.91, 1.44], [5.36, 10.61, 1.76], [6.82, 7.06, 8.77], [7.32, 6.93, 5.92], [0.96, 8.92, 5.07], [5.94, 7.13, 3.55], [11.0, 10.92, 0.63], [10.38, 4.2, 8.36], [1.96, 4.24, 7.78], [4.7, 3.68, 2.86], [4.6, 0.39, 9.58], [4.34, 6.18, 9.02], [6.26, 0.93, 7.2], [0.4, 3.61, 5.41], [1.79, 6.2, 4.77], [10.9, 6.12, 2.53], [7.69, 1.45, 4.63], [1.26, 6.87, 7.46], [8.42, 8.02, 3.44], [4.09, 4.13, 5.68], [7.18, 1.28, 9.75], [4.34, 6.74, 6.43], [1.85, 4.21, 2.57], [1.54, 9.16, 10.34], [10.91, 9.52, 8.35], [7.9, 9.63, 9.44], [2.29, 0.55, 5.31], [8.0, 4.19, 9.68], [4.96, 1.91, 0.5], [5.99, 9.78, 4.34], [9.85, 1.64, 6.48], [8.18, 2.15, 1.43], [10.67, 8.81, 2.5], [6.15, 9.22, 7.03], [10.49, 0.56, 3.98], [10.71, 7.08, 0.03], [5.89, 3.91, 7.98], [2.9, 1.51, 2.08], [8.19, 6.46, 11.07], [3.23, 9.06, 7.42], [8.2, 8.87, 0.95], [10.33, 3.23, 3.01], [10.18, 1.21, 9.74], [9.94, 6.8, 8.58], [7.98, 10.66, 2.66], [1.84, 6.41, 10.24], [4.76, 1.35, 4.66], [2.0, 3.63, 11.06], [2.07, 1.04, 10.61], [3.56, 5.64, 1.15], [8.35, 5.56, 2.5], [1.92, 7.41, 1.9], [1.49, 0.82, 8.1]], "Zr": [[0.58, 7.68, 9.28], [3.83, 3.66, 1.0], [5.66, 8.0, 5.29], [3.89, 4.68, 7.63], [8.4, 5.98, 4.51], [0.29, 5.03, 6.86], [1.19, 5.61, 0.92], [4.88, 7.91, 8.18], [6.64, 8.96, 2.47], [7.05, 8.11, 10.53], [0.6, 10.96, 9.7]]}}, "density": {"method": "The volume that VASP's r²SCAN+rVV10 gave after the learned potential's quench.", "known_error": "It was 4% from the measured density (root mean square) in 45 oxide glasses and dense films.", "g_per_cm3": 6.18}, "thermal_conductivity": {"method": "Calculated by the harmonic theory of Allen and Feldman, in r²SCAN+rVV10 without spin, by our plane-wave PAW DFT code. That relaxed the cell's atoms again at its volume, to 0.003 eV/Å, and found its force constants by perturbation theory, at 500 eV and Γ. They were interpolated to 4×4×4 wavevectors, with the long-ranged forces of the Born charges. A mode's diffusivity sums its couplings to the others by the heat flux, and we gave that sum's delta function a Gaussian's standard deviation of 1 meV, which is four spacings of the lower half of the modes. The modes have Bose–Einstein statistics, and the structure is frozen at every temperature. Anharmonicity, the long free paths of sound waves, any electrons' heat and a film's interfaces are left out.", "known_error": "It usually reads low, and it failed its check on films. For about 55 bulk oxide glasses at room temperature, it gave a median 0.8 of the measured value, and 0.65 to 1.1 for eight in ten. About a quarter of those were measured as diffusivities, which we multiplied by our own heat capacities. For 19 oxide and nitride films the median was 0.8 too, but that range was 0.5 to 1.6, and it predicted the changes between one laboratory's films no better than assuming none. In–Zn and In–Ga–Zn oxides read 0.45 to 0.75, and no oxide of Hf or Zr could be checked. Other temperatures are nearly unchecked, and the cold values can be much lower still, as Si₃N₄'s was at 100 K.", "at_300_k_w_per_m_k": 0.841, "along_x_y_and_z_at_300_k_w_per_m_k": [0.776, 0.842, 0.905], "by_temperature_w_per_m_k": {"100 K": 0.422, "150 K": 0.586, "200 K": 0.704, "250 K": 0.785, "300 K": 0.841, "400 K": 0.908, "500 K": 0.944, "600 K": 0.965}}, "dielectric_response": {"method": "Perturbation theory in r²SCAN+rVV10 by our DFT code, on a shifted 2×2×2 mesh, with the ions' part from the harmonic modes at Γ. One soft mode can dominate that part in a cell.", "known_error": "These weren't themselves checked against measurements. In 356 oxide cells both constants were a median 2% above those of a method in VASP, whose static constant erred by about 25% against measured oxides. That one was 1.6 to 1.8 times too high for five of nine films with much La or Zr, and only 0.4 to 0.6 of the four highest measured constants, those of Nb₂O₅, SrTa₂O₆, LaLuO₃ and a bismuth borate.", "electronic_dielectric_constant": 4.17, "static_dielectric_constant": 21.0, "mean_born_charges_e": {"Hf": 4.74, "La": 4.15, "Mg": 2.13, "O": -2.46, "Zr": 4.79}}, "run_times": ["r²SCAN+rVV10 relaxation, perturbation theory with a field and Allen–Feldman sums in our DFT code (100 atoms): 652 s on 16 vCPUs (AMD EPYC)."]}